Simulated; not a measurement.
{"formula": "CdBe2Se3", "space_group": "Fdd2", "property": "self-trapping of a carrier as a small polaron", "of": {"carrier": "hole"}, "method": {"name": "r²SCAN supercell at one k-point, searched from several distortions in PBEsol, with the carrier's self-interaction avoided by taking its energy from an orbital of the distorted, neutral cell and its forces from a run with a twentieth of it, and corrected for the cell's size", "program": "VASP 6.6.1, with our DFT code for the permittivities, and pydefect 0.10.1 for the correction", "known_error": "In 34 cases in oxides and halides, of which only three were free holes, it agreed with measurement on whether a carrier traps itself."}, "notes": ["A starting distortion around a single atom was calculated for Se, and for no other element.", "Only a few of the crystal's bonds and sites were distorted, so a trap elsewhere isn't ruled out.", "The remaining notes are on the crystal's structure and ground state.", "The gap in r²SCAN is typically 20 to 30% too narrow, by our tests."], "structure": {"cell": {"a": 7.817, "b": 23.376, "c": 10.769}, "sites": [["Cd", "16b", 0.0056, 0.172, 0], ["Be", "8a", 0, 0, 0.0007], ["Be", "8a", 0, 0, 0.4989], ["Be", "16b", 0.0016, 0.1649, 0.4972], ["Se", "16b", 0.0033, 0.2635, 0.1389], ["Se", "16b", 0.0268, 0.4243, 0.6218], ["Se", "16b", 0.0283, 0.082, 0.6102]], "relaxed_in": "r²SCAN", "starting_structure": "a calculated one from the Alexandria database"}, "values": {"trapping_energy_eV": 0.0}, "ground_state": {"method": "r²SCAN", "program": "our DFT code", "energy_above_hull_meV_per_atom": 52, "magnetic_order": "none"}, "notes_on_the_results": {"notes": ["The supercell has 72 atoms, and its images lie 10.8 Å apart. In that cell, at one mean-value k-point, away from Γ, VASP relaxed five starting distortions with PBEsol, in which none bound the hole, and then the likeliest of them with r²SCAN. In r²SCAN, at that k-point, the undistorted cell's highest filled orbital is 87% on Se and 8% on Cd, counting only what lies within spheres about the atoms.", "No self-trapped hole was found. Held on a pair of Se that were 3.56 Å apart, it costs 0.38 eV more than a free hole at the valence-band top, and is on the verge of spreading out. So the trapping energy is given as 0. A large polaron, wider than the cell, isn't ruled out."]}, "run_times": {"this_property": ["Our DFT code, r²SCAN single point (24 atoms, 25 k-points): 26 s on 4 vCPUs (AMD EPYC).", "Our DFT code, r²SCAN DFPT Γ-point phonons, permittivity and Born charges with their ground state (24 atoms, 32 k-points, further k-points of its own for the field's response): 3.4 min on 16 vCPUs (AMD EPYC).", "pydefect, finite-size charge corrections, 2 runs: 3 to 4 s each on 4 vCPUs (AMD EPYC)."]}}